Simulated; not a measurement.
{"material": "Pm-3m YPt₃(100) on I4/mmm TiH₂(101)", "family": "joints between two conductors", "design": {"substrate": "TiH2", "film": "YPt3", "fit": 1}, "method": "One abrupt interface between two stoichiometric slabs in vacuum, at 0 K, with the film strained to the substrate. Indices are on the axes of each space group's standard setting. Each crystal was relaxed beforehand in r²SCAN+rVV10 in VASP. The learned potential PET-MAD ranked its faces and endings, and with D3 chose the arrangement, and but for magnetic metals and some other magnets set the film's thinning and inner displacements and each slab's far face, which DFT holds as they are. r²SCAN+rVV10 in our DFT code (PAW, 480 eV, dipole correction) relaxed up to 6 Å on each side of the interface, and the same atoms of each slab alone, for up to three pairs of endings. The values are those of the pair with the highest work of separation less the cost of its two cuts, which is the potential's less what the bare slabs gain in DFT.", "check_against_measurements": {"summary": "The works were compared with published values for 30 pairs. The 6 pairs of solid elements, whose values rest on estimated surface energies, were 0.27 J/m² off (root mean square), but the 24 of a metal on a carbide, nitride or boride, mostly measured as liquid drops and then raised by 28% (the median by which the solid metals' calculated surface energies exceed their liquids' measured surface tensions), were 1.3 J/m² too high on average, and their differences hardly beat predicting none (1.15 against 1.26 J/m²). The work functions of 41 faces, nearly all of elements, were 0.31 eV off, and 0.11 eV too low on average. Works between other compounds, and the distance, are unchecked. About a fifth of the library was added after this comparison: most of its magnets, ordered alloys and semimetals, every crystal of over 24 atoms, and those with Pr, Nd or a noble gas.", "properties": {"work of separation": {"bar": "missed, with an error in a change of 1.18 J/m², against a bar of 0.45 and 1.44 for predicting no change", "least_change_taken_as_resolved": "1.45 J/m²"}, "contact potential": {"bar": "missed, with an error in a change of 0.41 eV, against a bar of 0.30 and 0.82 for predicting no change", "least_change_taken_as_resolved": "0.45 eV"}}}, "warnings": ["Nothing tests how far the two crystals would react in time, or whether this interface could be grown. Other faces, endings or oxygen contents can give very different values."], "substrate": {"formula": "TiH2", "space_group": "I4/mmm", "lattice_lengths_A": [3.194, 3.194, 4.168], "face": "(101)", "cells_in_the_ending": 1, "outer_planes_before_relaxing": "H, Ti at 0.6 Å, H at 1.3 Å, H at 2.5 Å", "on_the_relaxed_bare_face": "each element's outermost atom lies at a depth of 0.0 Å for H and 0.8 Å for Ti", "bare_work_function_eV": 4.14}, "film": {"formula": "YPt3", "space_group": "Pm-3m", "lattice_lengths_A": [4.088, 4.088, 4.088], "face": "(100)", "cells_in_the_ending": 1, "outer_planes_before_relaxing": "Pt₂, YPt at 2.0 Å", "on_the_relaxed_bare_face": "each element's outermost atom lies at a depth of 0.0 Å for Pt and 1.9 Å for Y", "note": "The lattice lengths are the unstrained crystal's, and the bare levels the strained film's.", "bare_work_function_eV": 5.35}, "fit": "6 cells of YPt₃(100) on 12 of TiH₂(101), with [01-2] along [11-1], in 100.6 Å² and 216 atoms; the film is strained by +1.1% and −0.7% in the plane and −0.1% along its normal", "values": {"work_of_separation_J_per_m2": 3.21, "shortest_distance_across_A": 1.78, "contact_potential_eV": 1.21}, "standard_errors": {}, "definitions": {"work_of_separation_J_per_m2": "The energy to part the interface into two relaxed slabs, with the film still strained.", "shortest_distance_across_A": "The shortest distance between an atom of the substrate and one of the film.", "contact_potential_eV": "The film's work function less the substrate's, on the bare faces that join."}, "search": ["the learned potential PET-MAD, with D3's dispersion, relaxed 32 placings of 2 pairs of endings, and has a work of separation of 3.40 J/m² for this one", "TiH₂ ends, before relaxing and in one cell of its face, in H, Ti at 0.6 Å, H at 1.3 Å, H at 2.5 Å", "YPt₃ ends, before relaxing and in one cell of its face, in Pt₂, YPt at 2.0 Å"], "other_endings": ["in the same DFT with YPt₃ ending in YPt, Pt₂ at 2.0 Å, which ranks 0.99 J/m² behind: contact potential −0.15 eV and work of separation 2.22 J/m², with a bare work function of 3.99 eV for YPt₃ and Pt–H nearest across (its joined cell's furthest atom, of H, moved 0.44 Å)"], "bonding": "shortest distance across 1.78 Å (Pt–H, the film's atom first); contacts within 1.17 times their covalent radii and 0.7 Å of both atoms' shortest: Pt–H 5.0 per nm² at 1.78–1.86 Å, Pt–Ti 11.9 per nm² at 2.47–2.91 Å", "structure": {"cell_A": [[9.219, 0.0, 0.0], [3.566, 10.915, 0.0], [0.0, 0.0, 34.56]], "symbols": "H Ti H H Ti H H Ti H H Ti H H Ti H H Ti H H Ti H H Ti H H Ti H H Ti H H Ti H H Ti H H Ti H H Ti H H Ti H H Ti H H Ti H H Ti H H Ti H H Ti H H Ti H H Ti H H Ti H H Ti H H Ti H H Ti H H Ti H H Ti H H Ti H H Ti H H Ti H H Ti H H Ti H H Ti H H Ti H H Ti H H Ti H H Ti H H Ti H H Ti H H Ti H H Ti H H Ti H H Ti H H Ti H H Ti H H Ti H H Ti H Y Pt Pt Pt Y Pt Pt Pt Y Pt Pt Pt Y Pt Pt Pt Y Pt Pt Pt Y Pt Pt Pt Y Pt Pt Pt Y Pt Pt Pt Y Pt Pt Pt Y Pt Pt Pt Y Pt Pt Pt Y Pt Pt Pt Y Pt Pt Pt Y Pt Pt Pt Y Pt Pt Pt Y Pt Pt Pt Y Pt Pt Pt Y Pt Pt Pt", "substrate_atoms": 144, "positions_from_the_learned_potential_A": [[0.51, 1.54, 6.78], [8.22, 2.46, 7.56], [1.96, 0.66, 8.15], [8.16, 2.5, 9.41], [1.89, 0.71, 10.06], [9.58, 1.64, 10.68], [1.82, 0.77, 11.95], [9.53, 1.71, 12.59], [8.02, 2.64, 13.27], [9.53, 1.72, 14.47], [3.76, 10.83, 15.09], [1.8, 0.68, 15.64], [3.58, 1.54, 6.78], [2.08, 2.46, 7.56], [5.03, 0.66, 8.15], [2.01, 2.5, 9.41], [4.96, 0.71, 10.06], [3.43, 1.64, 10.68], [4.9, 0.79, 11.95], [3.35, 1.71, 12.57], [1.85, 2.61, 13.33], [3.39, 1.67, 14.45], [6.9, 10.75, 15.07], [4.84, 0.81, 15.6], [2.17, 4.27, 6.78], [9.88, 5.19, 7.56], [3.62, 3.39, 8.15], [9.82, 5.23, 9.41], [3.55, 3.44, 10.06], [2.02, 4.37, 10.68], [3.45, 3.5, 11.96], [1.93, 4.41, 12.64], [9.63, 5.35, 13.33], [1.86, 4.4, 14.55], [1.88, 2.5, 15.35], [3.44, 3.46, 15.6], [6.66, 1.54, 6.78], [5.15, 2.46, 7.56], [8.1, 0.66, 8.15], [5.09, 2.5, 9.41], [8.04, 0.71, 10.06], [6.51, 1.64, 10.68], [7.99, 0.77, 11.95], [6.47, 1.71, 12.56], [4.93, 2.62, 13.17], [6.53, 1.74, 14.41], [10.01, 10.91, 15.15], [7.97, 0.87, 15.67], [5.24, 4.27, 6.78], [3.74, 5.19, 7.56], [6.69, 3.39, 8.15], [3.67, 5.23, 9.41], [6.62, 3.44, 10.06], [5.09, 4.37, 10.68], [6.56, 3.51, 11.95], [5.0, 4.43, 12.56], [3.48, 5.33, 13.28], [4.95, 4.42, 14.44], [5.01, 2.6, 15.08], [6.46, 3.59, 15.65], [3.83, 7.0, 6.78], [11.54, 7.92, 7.56], [5.28, 6.12, 8.15], [11.48, 7.96, 9.41], [5.21, 6.17, 10.06], [3.68, 7.1, 10.68], [5.13, 6.21, 11.95], [3.59, 7.13, 12.57], [11.29, 8.07, 13.18], [3.49, 7.1, 14.45], [3.39, 5.28, 15.22], [4.97, 6.25, 15.58], [8.32, 4.27, 6.78], [6.81, 5.19, 7.56], [9.76, 3.39, 8.15], [6.74, 5.23, 9.41], [9.7, 3.44, 10.06], [8.16, 4.37, 10.68], [9.63, 3.49, 11.96], [8.11, 4.42, 12.59], [6.57, 5.35, 13.16], [8.07, 4.47, 14.47], [8.04, 2.68, 15.25], [9.61, 3.58, 15.57], [6.9, 7.0, 6.78], [5.4, 7.92, 7.56], [8.35, 6.12, 8.15], [5.33, 7.96, 9.41], [8.28, 6.17, 10.06], [6.75, 7.1, 10.68], [8.21, 6.21, 11.95], [6.67, 7.16, 12.54], [5.15, 8.07, 13.16], [6.6, 7.19, 14.42], [6.5, 5.35, 15.06], [7.97, 6.4, 15.61], [5.49, 9.73, 6.78], [3.98, 10.65, 7.56], [6.94, 8.85, 8.15], [3.92, 10.69, 9.41], [6.87, 8.9, 10.06], [5.34, 9.83, 10.68], [6.81, 8.95, 11.94], [5.28, 9.88, 12.55], [3.76, 10.81, 13.18], [5.26, 9.85, 14.43], [5.01, 8.03, 15.08], [6.59, 8.98, 15.65], [9.98, 7.0, 6.78], [8.47, 7.92, 7.56], [2.2, 6.12, 8.15], [8.4, 7.96, 9.41], [2.14, 6.17, 10.06], [9.82, 7.1, 10.68], [2.06, 6.19, 11.96], [9.75, 7.12, 12.57], [8.23, 8.08, 13.15], [9.67, 7.2, 14.46], [9.52, 5.44, 15.36], [11.13, 6.32, 15.56], [8.56, 9.73, 6.78], [7.06, 10.65, 7.56], [10.01, 8.85, 8.15], [6.99, 10.69, 9.41], [9.94, 8.9, 10.06], [8.41, 9.83, 10.68], [9.89, 8.93, 11.95], [8.37, 9.9, 12.54], [6.83, 10.82, 13.15], [8.42, 9.94, 14.39], [8.17, 8.2, 15.07], [9.73, 9.1, 15.59], [11.64, 9.73, 6.78], [10.13, 10.65, 7.56], [3.86, 8.85, 8.15], [10.06, 10.69, 9.41], [3.8, 8.9, 10.06], [11.48, 9.83, 10.68], [3.73, 8.93, 11.95], [11.43, 9.88, 12.55], [9.92, 10.82, 13.19], [11.42, 9.92, 14.41], [11.22, 8.13, 15.08], [3.55, 9.02, 15.66], [4.78, 10.34, 27.78], [2.11, 2.15, 27.48], [3.05, 0.33, 25.6], [9.5, 1.24, 25.6], [4.79, 10.33, 23.54], [2.11, 2.15, 23.52], [3.03, 0.33, 21.51], [9.47, 1.23, 21.49], [4.76, 10.34, 19.44], [2.08, 2.19, 19.52], [3.01, 0.48, 17.48], [9.51, 1.36, 17.33], [4.88, 1.24, 27.78], [5.78, 3.97, 27.48], [6.72, 2.15, 25.6], [3.95, 3.06, 25.6], [4.89, 1.24, 23.54], [5.78, 3.97, 23.52], [6.72, 2.14, 21.48], [3.95, 3.07, 21.51], [4.87, 1.24, 19.5], [5.78, 3.98, 19.42], [6.59, 2.04, 17.3], [3.92, 3.11, 17.4], [8.55, 3.06, 27.78], [9.44, 5.79, 27.48], [10.39, 3.97, 25.6], [7.61, 4.88, 25.6], [8.55, 3.06, 23.54], [9.45, 5.79, 23.52], [10.38, 3.97, 21.51], [7.61, 4.87, 21.49], [8.52, 3.04, 19.45], [9.48, 5.76, 19.52], [10.46, 4.03, 17.42], [7.71, 4.8, 17.32], [3.0, 4.88, 27.78], [3.89, 7.61, 27.48], [4.84, 5.79, 25.6], [11.28, 6.7, 25.6], [3.0, 4.88, 23.54], [3.89, 7.61, 23.52], [4.86, 5.79, 21.5], [11.3, 6.71, 21.5], [3.05, 4.91, 19.49], [3.93, 7.63, 19.39], [4.94, 5.84, 17.34], [11.37, 6.71, 17.36], [6.67, 6.7, 27.78], [7.56, 9.43, 27.48], [8.5, 7.61, 25.6], [5.73, 8.52, 25.6], [6.67, 6.7, 23.54], [7.56, 9.42, 23.52], [8.51, 7.6, 21.51], [5.7, 8.51, 21.49], [6.71, 6.69, 19.47], [7.55, 9.42, 19.56], [8.65, 7.46, 17.44], [5.98, 8.6, 17.36], [10.33, 8.52, 27.78], [7.66, 0.33, 27.48], [12.17, 9.43, 25.6], [9.4, 10.34, 25.6], [10.34, 8.51, 23.54], [7.66, 0.33, 23.52], [12.18, 9.43, 21.49], [9.41, 10.34, 21.52], [10.36, 8.52, 19.47], [7.64, 0.31, 19.4], [12.11, 9.52, 17.29], [9.16, 10.23, 17.41]], "relaxed_positions_A": [[0.51, 1.54, 6.78], [8.22, 2.46, 7.56], [1.96, 0.66, 8.15], [8.16, 2.5, 9.41], [1.89, 0.71, 10.06], [9.58, 1.64, 10.68], [1.81, 0.76, 11.96], [9.5, 1.71, 12.61], [8.0, 2.64, 13.28], [9.51, 1.73, 14.5], [3.73, 10.86, 15.15], [1.75, 0.72, 15.75], [3.58, 1.54, 6.78], [2.08, 2.46, 7.56], [5.03, 0.66, 8.15], [2.01, 2.5, 9.41], [4.96, 0.71, 10.06], [3.43, 1.64, 10.68], [4.89, 0.78, 11.96], [3.34, 1.7, 12.6], [1.83, 2.61, 13.32], [3.37, 1.69, 14.51], [6.87, 10.78, 15.16], [4.83, 0.83, 15.63], [2.17, 4.27, 6.78], [9.88, 5.19, 7.56], [3.62, 3.39, 8.15], [9.82, 5.23, 9.41], [3.55, 3.44, 10.06], [2.02, 4.37, 10.68], [3.45, 3.49, 11.97], [1.91, 4.41, 12.64], [9.61, 5.34, 13.32], [1.83, 4.4, 14.57], [1.85, 2.53, 15.33], [3.42, 3.48, 15.72], [6.66, 1.54, 6.78], [5.15, 2.46, 7.56], [8.1, 0.66, 8.15], [5.09, 2.5, 9.41], [8.04, 0.71, 10.06], [6.51, 1.64, 10.68], [7.97, 0.77, 11.96], [6.44, 1.72, 12.59], [4.91, 2.62, 13.22], [6.49, 1.74, 14.46], [9.95, 10.89, 15.19], [7.9, 0.86, 15.67], [5.24, 4.27, 6.78], [3.74, 5.19, 7.56], [6.69, 3.39, 8.15], [3.67, 5.23, 9.41], [6.62, 3.44, 10.06], [5.09, 4.37, 10.68], [6.54, 3.51, 11.96], [4.98, 4.43, 12.59], [3.45, 5.33, 13.31], [4.94, 4.43, 14.5], [4.98, 2.6, 15.15], [6.44, 3.58, 15.67], [3.83, 7.0, 6.78], [11.54, 7.92, 7.56], [5.28, 6.12, 8.15], [11.48, 7.96, 9.41], [5.21, 6.17, 10.06], [3.68, 7.1, 10.68], [5.11, 6.22, 11.96], [3.57, 7.13, 12.59], [11.27, 8.06, 13.22], [3.46, 7.12, 14.51], [3.35, 5.28, 15.27], [4.95, 6.26, 15.66], [8.32, 4.27, 6.78], [6.81, 5.19, 7.56], [9.76, 3.39, 8.15], [6.74, 5.23, 9.41], [9.7, 3.44, 10.06], [8.16, 4.37, 10.68], [9.61, 3.49, 11.98], [8.07, 4.43, 12.61], [6.54, 5.36, 13.23], [8.06, 4.45, 14.5], [8.01, 2.67, 15.28], [9.56, 3.57, 15.66], [6.9, 7.0, 6.78], [5.4, 7.92, 7.56], [8.35, 6.12, 8.15], [5.33, 7.96, 9.41], [8.28, 6.17, 10.06], [6.75, 7.1, 10.68], [8.19, 6.21, 11.96], [6.65, 7.16, 12.57], [5.12, 8.07, 13.22], [6.57, 7.2, 14.5], [6.51, 5.35, 15.15], [7.99, 6.39, 15.71], [5.49, 9.73, 6.78], [3.98, 10.65, 7.56], [6.94, 8.85, 8.15], [3.92, 10.69, 9.41], [6.87, 8.9, 10.06], [5.34, 9.83, 10.68], [6.8, 8.95, 11.95], [5.27, 9.87, 12.58], [3.75, 10.81, 13.22], [5.23, 9.87, 14.51], [4.97, 8.06, 15.14], [6.6, 9.01, 15.78], [9.98, 7.0, 6.78], [8.47, 7.92, 7.56], [2.2, 6.12, 8.15], [8.4, 7.96, 9.41], [2.14, 6.17, 10.06], [9.82, 7.1, 10.68], [2.04, 6.2, 11.97], [9.72, 7.14, 12.59], [8.2, 8.08, 13.21], [9.65, 7.18, 14.5], [9.51, 5.41, 15.33], [11.1, 6.32, 15.69], [8.56, 9.73, 6.78], [7.06, 10.65, 7.56], [10.01, 8.85, 8.15], [6.99, 10.69, 9.41], [9.94, 8.9, 10.06], [8.41, 9.83, 10.68], [9.87, 8.94, 11.96], [8.35, 9.9, 12.57], [6.82, 10.81, 13.22], [8.37, 9.94, 14.45], [8.14, 8.19, 15.13], [9.71, 9.1, 15.69], [11.64, 9.73, 6.78], [10.13, 10.65, 7.56], [3.86, 8.85, 8.15], [10.06, 10.69, 9.41], [3.8, 8.9, 10.06], [11.48, 9.83, 10.68], [3.72, 8.93, 11.96], [11.41, 9.88, 12.57], [9.9, 10.82, 13.21], [11.4, 9.92, 14.45], [11.16, 8.14, 15.13], [3.51, 9.03, 15.75], [4.8, 10.35, 27.82], [2.12, 2.17, 27.52], [3.07, 0.35, 25.64], [9.51, 1.26, 25.64], [4.8, 10.35, 23.58], [2.12, 2.17, 23.56], [3.05, 0.34, 21.55], [9.49, 1.25, 21.53], [4.77, 10.36, 19.49], [2.09, 2.2, 19.57], [3.03, 0.47, 17.54], [9.52, 1.36, 17.4], [4.9, 1.26, 27.82], [5.79, 3.99, 27.52], [6.73, 2.17, 25.64], [3.96, 3.08, 25.64], [4.9, 1.26, 23.58], [5.79, 3.99, 23.56], [6.73, 2.17, 21.53], [3.96, 3.09, 21.55], [4.88, 1.26, 19.56], [5.79, 3.99, 19.45], [6.63, 2.07, 17.39], [3.96, 3.09, 17.46], [8.57, 3.08, 27.82], [9.46, 5.81, 27.52], [10.4, 3.99, 25.64], [7.63, 4.9, 25.64], [8.57, 3.08, 23.58], [9.46, 5.81, 23.56], [10.4, 3.99, 21.56], [7.62, 4.89, 21.53], [8.55, 3.06, 19.51], [9.49, 5.77, 19.56], [10.48, 4.02, 17.47], [7.75, 4.82, 17.39], [3.01, 4.9, 27.82], [3.91, 7.63, 27.52], [4.85, 5.81, 25.64], [11.29, 6.72, 25.64], [3.02, 4.9, 23.58], [3.91, 7.63, 23.56], [4.87, 5.81, 21.53], [11.32, 6.73, 21.54], [3.05, 4.92, 19.52], [3.94, 7.64, 19.42], [4.95, 5.82, 17.38], [11.38, 6.75, 17.41], [6.68, 6.72, 27.82], [7.57, 9.45, 27.52], [8.52, 7.63, 25.64], [5.74, 8.54, 25.64], [6.68, 6.72, 23.58], [7.58, 9.44, 23.56], [8.52, 7.62, 21.54], [5.72, 8.53, 21.53], [6.72, 6.7, 19.51], [7.56, 9.44, 19.58], [8.65, 7.51, 17.48], [5.92, 8.58, 17.42], [10.35, 8.54, 27.82], [7.68, 0.35, 27.52], [12.18, 9.45, 25.64], [9.41, 10.36, 25.64], [10.35, 8.53, 23.58], [7.68, 0.35, 23.56], [12.19, 9.44, 21.53], [9.43, 10.35, 21.55], [10.37, 8.53, 19.52], [7.66, 0.34, 19.45], [12.11, 9.54, 17.35], [9.2, 10.29, 17.46]], "largest_force_eV_per_A": 0.044}, "run_times": ["structure search with the learned potential PET-MAD and D3 (216 atoms): 571 s on 16 vCPUs (AMD EPYC).", "r²SCAN+rVV10 relaxation of a slab in our DFT code, 5 runs (72 to 216 atoms): 47 to 615 s each on 16 vCPUs (AMD EPYC, Intel Xeon).", "r²SCAN+rVV10 single point of a slab in our DFT code, 5 runs (72 to 216 atoms): 57 to 472 s each on 16 vCPUs (AMD EPYC)."]}